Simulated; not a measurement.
{"property": "migration barrier of a dopant or an impurity", "host": "SiC", "host_structure": "4H", "guest": "Ta", "defect": "interstitial Ta", "charge": 0, "unpaired_electrons": 1, "choice_of_charge": "A rough first look in r²SCAN tried the charges +4, +3, +2, +1 and 0. This one was taken as the lowest of those over part of the gap. It needn't be the stable one at a given Fermi level.", "definition": "The highest point of the lowest path that was found on which the guest can travel without end in at least one direction, counted from the defect's lowest form (a form is a relaxed local minimum), at a fixed charge and spin. As for diffusion in equilibrium, the path needn't pass through that form, though a guest that starts there has to get out of it first. The guest may take a host atom's site while that atom stays beside it (within 3.3 Å for the lowest form, unless the path has a lower one, and about 4.7 Å on the way, or 0.3 Å more in the larger cell). It leaves out the energy to form the defect, and any trapping at others.", "method": "Plane-wave PAW DFT in our DFT code, on the host's r²SCAN lattice, with the supercell fixed and all atoms free. Forms were relaxed from many starts and joined by climbing-image elastic bands, in r²SCAN at 420 eV, in 96 sites with one mean-value k-point. The search then went on from its low forms and hops in 400 sites with one mean-value k-point. In all it took 234 relaxations and 285 bands in r²SCAN. r²SCAN's barrier is from single points on the deciding structures, at 520 eV with 2×2×2 k-points. HSE06's adds to each of those the change from r²SCAN to HSE06 in the 96-site cell, where both relaxed the forms and the bands. HSE06 had no search of its own. The number of unpaired electrons was held, and a path on which it changes could be lower. There is no zero-point, thermal, spin–orbit or added dispersion term.", "known_errors": "Against measured barriers of interstitials, r²SCAN missed 13 in covalent semiconductors, mostly silicon, by 0.11 eV on average (at worst 0.75 too low); 5 of H, Li and He in TiO₂, SnO₂ and In₂O₃ by 0.42 eV on average (at worst 1.15 too low); and 10 loosely measured ones, most in nitrides, by 0.43 eV on average (at worst 1.15 too low). HSE06 did about as well. None was of a halogen or in HfO₂, ZrO₂ or Al₂O₃, and a measured barrier can include trapping or be along a harder direction. The search can miss a lower form or path. A second one, with other random starts and twice the effort, moved 3 of 97 barriers by over 0.1 eV. VASP, on the same structures, came within 0.02 eV of 18 r²SCAN barriers of closed-shell defects in hosts with a gap, on average, and 0.11 at worst.", "migration_barrier_eV": {"r2SCAN": 1.97, "HSE06": 1.96}, "r2SCAN_barrier_is_for_travel": "within the (0 0 1) plane", "directions": {"about": "These are r²SCAN's as relaxed, and those by extent count from form A. Directions and planes are in the conventional cell, and stand for their equivalents, which together may span more dimensions than one path does. All but the lowest had a lighter search, and so are upper bounds.", "r2SCAN_barriers_by_extent_of_travel_eV": {"within the (0 0 1) plane": 1.96, "in all three dimensions": 3.14}}, "path": {"about": "Structures and energies here are r²SCAN's as relaxed, before the final single points, and energies count from form A. A letter stands for all of a form's copies by symmetry, and a hop may be taken either way. Up to five of the lowest forms are listed, with those on the path. Other atoms than those named may lie well off their sites. A hop's end can differ from its form's energy, since with few k-points the copies do, and since nearly alike structures count as one form.", "forms": {"A": {"r2SCAN_energy_eV": 0.0, "is": "Ta between the sites. Nearest to the guest are 6 C at 2.09 to 2.49 Å and 5 Si at 2.30 to 2.49 Å."}, "B": {"r2SCAN_energy_eV": 0.01, "is": "Ta between the sites. Nearest to the guest are 6 C at 2.20 to 2.37 Å, 3 Si at 2.25 Å and at least 3 Si at 2.47 Å."}, "C": {"r2SCAN_energy_eV": 0.93, "is": "Ta between the sites. Nearest to the guest are 1 C at 1.89 Å, 3 C at 2.16 to 2.19 Å and 2 Si at 2.30 to 2.36 Å."}, "D": {"r2SCAN_energy_eV": 1.02, "is": "Ta 0.3 Å from a site of Si, with a displaced Si atom 2.3 Å from it. Nearest to the guest are 2 C at 2.00 to 2.03 Å, 2 C at 2.29 to 2.30 Å and 1 Si at 2.30 Å."}, "E": {"r2SCAN_energy_eV": 1.07, "is": "Ta between the sites. Nearest to the guest are 1 C at 1.88 Å, 3 C at 2.21 Å and 2 Si at 2.31 Å."}, "F": {"r2SCAN_energy_eV": 1.11, "is": "Ta 0.3 Å from a site of Si, with a displaced Si atom 2.3 Å from it. Nearest to the guest are 2 C at 2.00 to 2.04 Å, 2 C at 2.24 to 2.36 Å and 1 Si at 2.32 Å."}, "G": {"r2SCAN_energy_eV": 1.33, "is": "Ta between the sites. Nearest to the guest are 6 C at 2.23 to 2.40 Å and 4 Si at 2.25 to 2.27 Å."}, "H": {"r2SCAN_energy_eV": 1.41, "is": "Ta between the sites. Nearest to the guest are 1 C at 1.86 Å, 2 Si at 2.31 to 2.32 Å and 2 C at 2.31 Å."}, "I": {"r2SCAN_energy_eV": 1.57, "is": "Ta between the sites. Nearest to the guest are 4 Si at 2.17 to 2.26 Å and 6 C at 2.21 to 2.41 Å."}}, "hops": [{"hop": 1, "between": ["I", "F"], "largest_moves": "Si by 1.6 Å and Ta by 1.4 Å", "r2SCAN_energies_along_it_eV": [1.56, 1.71, 1.96, 1.91, 1.69, 1.22], "is_the_highest": true, "its_moments_or_occupations_change_on_the_way": true}, {"hop": 2, "between": ["G", "I"], "largest_moves": "C by 0.7 Å and Si by 0.5 Å", "r2SCAN_energies_along_it_eV": [1.33, 1.4, 1.47, 1.58, 1.57]}, {"hop": 3, "between": ["G", "H"], "largest_moves": "Si by 0.7 Å and Ta by 0.6 Å", "r2SCAN_energies_along_it_eV": [1.29, 1.54, 1.75, 1.44, 1.41]}], "a_sequence_of_hops_that_repeats": [1, 2, 3, 3, 2, 1], "at_the_highest_saddle": "Nearest to the guest are 3 C at 2.08 to 2.22 Å, 1 Si at 2.17 Å, 3 Si at 2.39 to 2.45 Å and 1 C at 2.56 Å.", "r2SCAN_top_of_the_lowest_path_found_that_passes_through_A_as_relaxed_eV": 2.06}, "other_spins_with_energies_over_this_lowest_form": [{"unpaired_electrons": 3, "lowest_form_eV": {"r2SCAN_in_the_smaller_cell": 0.32}, "top_of_its_path_eV": {"r2SCAN_in_the_smaller_cell": 2.22}}], "r2SCAN_as_relaxed_by_sites_in_the_supercell_eV": {"96": 1.93, "400": 1.96, "96, for the larger cell's form and saddle": 1.94}, "structures": {"about": "The cells are the host's r²SCAN ones. The atoms are those within 4.5 Å of the guest, in Å from it, as r²SCAN relaxed them. The saddle needn't lie beside the lowest form.", "space_group": "P6_3mc (186)", "conventional_cell_ang": [[3.078, 0.0, 0.0], [-1.539, 2.665, 0.0], [0.0, 0.0, 10.077]], "supercell_ang": [[15.388, 0.0, 0.0], [-7.694, 13.326, 0.0], [0.0, 0.0, 20.153]], "lowest_form": ["Ta 0.00 0.00 0.00", "C 0.01 -1.63 1.30", "C -1.58 1.15 1.07", "C 1.59 1.15 1.07", "Si -1.71 1.19 -0.97", "Si 1.73 1.19 -0.95", "Si 0.00 -1.71 -1.56", "C 1.65 -0.64 -1.56", "C -1.65 -0.65 -1.57", "Si -1.61 -0.76 1.73", "Si 1.62 -0.76 1.73", "C 0.00 1.98 -1.51", "Si 0.00 2.06 1.70", "Si -3.11 -1.58 -0.88", "Si 3.11 -1.57 -0.88", "C -3.11 -1.59 1.01", "C 3.12 -1.59 1.01", "Si 0.00 -3.38 1.70", "Si 1.53 -0.69 -3.45", "Si -1.53 -0.70 -3.45", "C 0.00 -3.50 -1.58", "Si 0.00 3.76 -0.87", "C 0.00 3.79 1.01", "Si 0.00 1.98 -3.42", "C -1.56 -0.68 3.59", "C 1.57 -0.68 3.59", "Si -3.10 1.99 1.66", "Si 3.11 1.99 1.66", "C 0.00 0.22 -4.06", "C 0.01 1.99 3.56", "C -3.17 2.04 -1.56", "C 3.18 2.04 -1.56", "Si 0.00 0.20 4.17"], "highest_saddle": ["Ta 0.00 0.00 0.00", "C -0.07 1.08 1.77", "C -1.76 0.09 -1.18", "Si 0.68 1.72 -1.14", "C 1.81 0.11 -1.27", "Si -0.06 -0.70 2.28", "Si 1.67 -1.68 -0.54", "Si -1.73 -1.65 -0.54", "C 1.52 -1.52 1.40", "C -1.58 -1.53 1.40", "C -0.02 -2.40 -1.13", "Si 1.50 2.01 2.02", "Si -1.58 2.02 2.09", "Si -3.12 1.11 -0.49", "Si 3.16 1.11 -0.49", "Si -1.58 0.24 -3.01", "Si 1.59 0.23 -3.10", "C 3.07 1.13 1.39", "C -3.11 1.14 1.40", "C 0.01 3.35 -1.33", "Si 3.08 -0.64 2.03", "Si -3.12 -0.64 2.04", "C -0.01 1.15 -3.62", "Si -0.01 -2.41 -3.04", "C -0.02 -0.71 4.08", "Si 1.53 -3.31 2.03", "Si -1.57 3.84 -0.51", "C 3.16 -2.49 -1.16", "Si -1.57 -3.32 2.03", "C -3.18 -2.52 -1.15", "Si -0.01 -4.20 -0.50", "Si 1.57 3.93 -0.50", "C -1.55 -1.54 -3.66", "C 1.54 -1.56 -3.69", "C 1.51 3.80 1.38", "C -1.55 3.78 1.38", "Si -0.01 3.03 -3.15", "C -3.07 2.90 -1.13", "C 3.07 2.91 -1.14", "C -0.02 -4.19 1.39"]}, "warnings_in_any_run_including_those_set_aside": {"cutoff_below_recommended": "The cutoff of 420 eV is below the recommended 500 eV.", "lost_moment": "An atom or the cell lost its initial magnetic moment.", "changed_orbitals": "An atom's p, d or f electrons moved to other orbitals or atoms between two SCF runs.", "changed_spin": "The magnetic moment of an atom or the cell changed by 0.2 Bohr magnetons between two SCF runs.", "neb_electronic_states": "The barrier may be based on energies from two different electronic states.", "neb_end_point": "The last end point has a residual force of 0.0563 eV/Å, so the barrier from this end point is underestimated.", "band_order_not_read": "Two electronic states cross at the path's highest point.", "barrier_in_doubt": "The path is highest at an end point, so it has no barrier, to the accuracy of force_tolerance.", "gap_may_close": "At the last end point: The band gap may be spurious or overestimated because this calculation uses exact exchange with too few k-points."}, "run_times": ["a first look at one charge, with several r²SCAN relaxations side by side, in our DFT code (97 atoms): 336 s on 16 vCPUs (AMD EPYC).", "a stretch of the search, which is many r²SCAN relaxations and elastic bands, in our DFT code, 7 runs (97 atoms): 3,405 to 6,947 s each on 16 vCPUs (AMD EPYC).", "a stretch of the search, which is many r²SCAN relaxations and elastic bands, in our DFT code, 5 runs (97 to 401 atoms): 2,720 to 8,869 s each on 32 vCPUs (AMD EPYC).", "r²SCAN single point, in our DFT code, 7 runs (97 atoms): 10 to 17 s each on 16 vCPUs (AMD EPYC).", "r²SCAN single point, at the higher cutoff and on the finer mesh, in our DFT code, 3 runs (401 atoms): 626 to 890 s each on 16 vCPUs (AMD EPYC).", "relaxations in r²SCAN and then in HSE06, in our DFT code (97 atoms): 183 s on 16 vCPUs (AMD EPYC).", "elastic bands in r²SCAN and then in HSE06, with their ends' relaxations, in our DFT code, 2 runs (97 atoms): 1,139 to 1,392 s each on 16 vCPUs (AMD EPYC).", "HSE06 single point, in our DFT code (97 atoms): 96 s on 16 vCPUs (AMD EPYC)."]}